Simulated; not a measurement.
{"formula": "AuTeI", "space_group": "P2_1/c", "property": "relaxed structure and ground state", "method": {"name": "BLYP", "program": "dft", "in_general": "The crystal is relaxed with density functional theory in a plane-wave PAW code, using BLYP, a GGA functional, with spin. DFT starts from a learned potential's guess (PET-MAD or PET-OMat) where that lies near the starting structure, and from the starting structure too where the guess goes far. A few collinear magnetic orders are tried wherever a moment survives, and the relaxation keeps the starting symmetry unless such an order lowers it. All this is at 0 K, for perfectly ordered crystals, without zero-point energy, spin–orbit coupling, a Hubbard U or long-range dispersion forces.", "caveats": ["Spin–orbit coupling, which is left out, may narrow this gap. In our tests on 207 iodides, pooled over methods from PBE and r²SCAN to hybrids and G₀W₀, it took 0.2 eV off the gap in the median, and up to 0.5."]}, "caution": "Some of these results are doubtful; see the notes after them.", "values": {"volume_Å3_per_atom": 67.9, "density_g_per_cm3": 3.68, "formation_energy_eV_per_atom": -0.186, "band_gap_eV": 1.04, "least_direct_gap_eV": 1.05, "magnetic_order": "none"}, "structure": {"cell": {"a": 13.184, "b": 8.203, "c": 7.616, "beta": 98.45}, "sites": [["Au", "4e", 0.0288, 0.1285, 0.2687], ["Te", "4e", 0.0848, 0.6493, 0.9626], ["I", "4e", 0.1881, 0.0583, 0.0813]], "relaxed_in": "BLYP", "starting_structure": "a measured one from the Crystallography Open Database", "before_relaxation": {"space_group": "P2_1/c", "cell": {"a": 7.313, "b": 7.624, "c": 7.255, "beta": 106.26}, "sites": [["Au", "4e", 0.0346, 0.1395, 0.263], ["Te", "4e", 0.172, 0.6301, 0.991], ["I", "4e", 0.3242, 0.0857, 0.1108]]}}, "measured": ["The calculation began from the structure of COD 1510182 (Fenner and Mootz, Journal of Solid State Chemistry, 1978, doi:10.1016/0022-4596(78)90028-2)."], "notes_on_the_results": {"notes": ["Relaxed AuTeI: space group P2_1/c, 12 atoms in the primitive cell, 67.90 Å³ per atom, 3.68 g/cm³", "Neighbours: Au has 3 Te (1 at 2.71, 1 at 2.76 and 1 at 2.81 Å) and 1 I at 2.77 Å [AuTe₃I, with angles of 77 to 162°]. Te has 3 Au (1 at 2.71, 1 at 2.76 and 1 at 2.81 Å). I has 1 Au at 2.77 Å.", "The strongest bonds, judged by their lengths, form layers.", "DFT ends in this structure both from the starting structure and from a learned potential's guess.", "Formation energy: −0.186 eV per atom, from fcc Au (space group Fm-3m), trigonal Te (space group P3_121) and solid I₂ (space group Cmce).", "Magnetism: no moments survive from a start with parallel spins.", "Band gap (BLYP): 1.04 eV, indirect, from a point near k = (0.53, 0.33, −0.31) to a point near k = (0, 0.4, 0). The least direct gap is 1.05 eV, at a point near k = (0.18, 0.42, −0.01). Spin–orbit coupling, which is left out, may narrow this gap. In our tests on 207 iodides, pooled over methods from PBE and r²SCAN to hybrids and G₀W₀, it took 0.2 eV off the gap in the median, and up to 0.5. Here k is in the reciprocal axes of the conventional cell."], "on_the_method": {"caveats": ["Its layers, chains or molecules are all but unbound in this functional, so its volume probably depends on where the relaxation stopped."]}}, "run_times": {"this_calculation": ["BLYP single point, 2 runs (12 atoms, spin-polarised): 18 s (3×3×3 k-mesh) and 19 s (30 k-points) on 4 vCPUs (AMD EPYC).", "BLYP relaxation, 3 runs (12 atoms): from 6 s (24 k-points, cell with vacuum, 2 steps) to 63 s (48 k-points, 28 steps) on 16 vCPUs (AMD EPYC), summing to 80 s.", "BLYP relaxation, 4 runs (12 atoms): from 11 s (12 k-points, 2 steps) to 67 s (12 k-points, 17 steps) on 4 vCPUs (AMD EPYC), summing to 2.4 min.", "BLYP single point with band energies, 2 runs (12 atoms, 12 k-points, cell with vacuum): 13 s (bands at 56 k-points) and 14 s (bands at 61 k-points) on 16 vCPUs.", "BLYP single point with band energies, 2 runs (12 atoms, 12 k-points, cell with vacuum): 32 s (bands at 31 k-points) and 79 s (bands at 30 k-points) on 4 vCPUs.", "Together these used 48 vCPU-minutes."]}}